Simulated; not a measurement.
{"formula": "Zn3P2", "space_group": "P4_2/nmc", "property": "the gap and the moments in HISS, a hybrid with two range separations", "method": {"name": "a middle-range hybrid, starting from the crystal as relaxed in r²SCAN", "program": "dft", "run_in": "HISS", "in_general": "HISS has exact exchange only at middle range (Lucero et al., 2012). Spin–orbit coupling and zero-point motion are left out. Allowing for those, in our tests it usually beat HSE06 in main-group semiconductors above 1.5 eV (tetrahedral ones mostly within 0.3), copper and silver halides, and wide-gap ionic crystals, though there it stays too narrow. Narrower gaps were too wide, and transition-metal oxides' by up to 3 eV. The DFT code gives the levels and the moments, and our own scripts find the band edges among them.", "caveats": ["The authors of HISS fitted its three parameters partly to the band gaps of a small set of solids, and this crystal may have been among them."]}, "notes": ["The DFT code calculated the crystal as relaxed in r²SCAN, with no atom moved, in HISS, which has exact exchange only at middle range, on PBE: at most 36%, where two electrons are 0.8 Å apart, and none where they meet or are far apart."], "structure": {"origin_choice": 2, "cell": {"a": 8.03, "c": 11.336}, "sites": [["Zn", "8g", 0.25, 0.0335, 0.1354], ["Zn", "8g", 0.25, 0.5029, 0.3972], ["Zn", "8g", 0.25, 0.5336, 0.8568], ["P", "4c", 0.75, 0.25, 0.0029], ["P", "4d", 0.25, 0.25, 0.4957], ["P", "8f", 0.0038, 0.9962, 0.25]], "relaxed_in": "r²SCAN", "starting_structure": "a measured one from the Crystallography Open Database"}, "values": {"band_gap_by_HISS_in_eV": 1.51, "excess_of_the_least_direct_gap_over_the_band_gap_by_HISS_in_eV": 0}, "notes_on_the_results": {"notes": ["Band gap (HISS): 1.51 eV, direct, at Γ. r²SCAN's own gap is 0.68 eV, and direct."]}, "run_times": {"this_calculation": ["HISS single point with band energies (40 atoms, 3×3×3 k-mesh, bands at 3 k-points): 7.2 min on 32 vCPUs (AMD EPYC)."]}}